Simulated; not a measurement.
{"formula": "K2Sn(OH)6", "space_group": "R-3", "property": "Seebeck coefficient against doping and temperature", "of": {"carriers": "holes"}, "method": {"name": "Boltzmann equation at a constant relaxation time, on r²SCAN's bands with spin–orbit coupling", "program": "The DFT code and BoltzTraP2 26.3.1", "known_error": "In our only tests with gaps over 1 eV in r²SCAN, on three oxides and TiCoSb, whose gaps reach 2.2 eV, it fell short of all 14 measured coefficients, typically by a third."}, "notes": ["BoltzTraP2 interpolated the bands from 110 k-points that symmetry leaves distinct, and misses further points near the edges by about 1 meV.", "Each mass is that of one parabolic band with as many holes and the same conductivity or Seebeck coefficient.", "The values without an axis are for grains of all orientations side by side.", "While one sign of carrier conducts, the coefficient depends on how the relaxation time changes with energy, and not on its length. The second set of values has scattering in proportion to the density of states, which in doped crystals missed measurements by more, nearly always falling short, and sometimes had the wrong sign.", "Doping only moves the Fermi level in the static crystal's bands, which is crude at 10²¹ per cm³. Phonon drag and polarons are left out, and whether the crystal can be so doped or so heated isn't calculated.", "The remaining notes are on the crystal's structure and ground state.", "The gap in r²SCAN is typically 20 to 30% too narrow, by our tests."], "caution": "Some of these results are doubtful; see the notes after them.", "structure": {"cell": {"a": 6.553, "c": 12.604}, "sites": [["K", "6c", 0, 0, 0.2884], ["Sn", "3a", 0, 0, 0], ["O", "18f", 0.04, 0.4611, 0.7598], ["H", "18f", 0.0043, 0.562, 0.8038]], "relaxed_in": "r²SCAN", "starting_structure": "a measured one from the Crystallography Open Database"}, "values": {"net_doping_per_cm3": [1e+18, 1e+19, 1e+20, 1e+21], "seebeck_coefficient_microvolt_per_K": {"300 K": [792, 594, 396, 201], "600 K": [846, 648, 450, 251], "900 K": [880, 682, 484, 285]}, "seebeck_coefficient_with_scattering_by_density_of_states_microvolt_per_K": {"300 K": [749, 550, 353, 165], "600 K": [819, 621, 422, 225], "900 K": [857, 659, 460, 262]}, "seebeck_coefficient_by_axis_microvolt_per_K": {"a": {"300 K": [790, 592, 394, 199], "600 K": [848, 649, 451, 253], "900 K": [884, 685, 487, 289]}, "c": {"300 K": [795, 597, 399, 203], "600 K": [845, 647, 448, 249], "900 K": [877, 678, 480, 281]}}, "conductivity_over_relaxation_time_1e18_per_ohm_m_s": {"300 K": [0.0042, 0.042, 0.42, 4.0], "600 K": [0.003, 0.03, 0.3, 2.9], "900 K": [0.0022, 0.022, 0.22, 2.1]}, "conductivity_over_relaxation_time_by_axis_1e18_per_ohm_m_s": {"a": {"300 K": [0.0032, 0.032, 0.32, 3.0], "600 K": [0.0022, 0.022, 0.22, 2.1], "900 K": [0.0016, 0.016, 0.16, 1.6]}, "c": {"300 K": [0.0064, 0.064, 0.63, 6.1], "600 K": [0.0045, 0.045, 0.45, 4.3], "900 K": [0.0033, 0.033, 0.32, 3.1]}}, "fermi_level_below_the_valence_band_top_eV": {"300 K": [-0.18, -0.12, -0.06, 0.01], "600 K": [-0.41, -0.3, -0.18, -0.05], "900 K": [-0.67, -0.49, -0.31, -0.13]}, "conductivity_mass_in_electron_masses": {"300 K": [6.6, 6.7, 6.7, 7.0], "600 K": [9.4, 9.4, 9.5, 9.9], "900 K": [13, 13, 13, 13]}, "seebeck_mass_in_electron_masses": {"300 K": [10, 10, 10, 9.7], "600 K": [7.7, 7.7, 7.7, 7.4], "900 K": [6.7, 6.7, 6.6, 6.5]}, "highest_power_factor_over_relaxation_time_1e10_W_per_m_K2_s": {"300 K": 16, "600 K": 18, "900 K": 17}, "doping_at_that_power_factor_per_cm3": {"300 K": 1e+21, "600 K": 1e+21, "900 K": 1e+21}, "seebeck_coefficient_at_that_power_factor_microvolt_per_K": {"300 K": 201, "600 K": 251, "900 K": 285}, "gap_of_these_bands_eV": 4.61}, "ground_state": {"method": "r²SCAN", "program": "dft", "energy_above_hull_meV_per_atom": 0, "magnetic_order": "none"}, "notes_on_the_results": {"notes": ["The holes are so heavy that they may hop rather than move in bands, which the calculation assumes.", "The bands have a gap of 4.61 eV, against a gap of 4.61 eV without spin–orbit coupling.", "Within 0.3 eV of their top, the valence bands have maxima at Γ (one valley, shared by 2 bands), at Γ (one valley, 0.23 eV lower) and at Γ (one valley, shared by 2 bands, 0.24 eV lower).", "The highest power factor is sought among the dopings of 10¹⁷ to 10²¹ per cm³ that give the coefficient the carriers' own sign, and leave the Fermi level within 0.5 eV of the gap. At 300, 600 and 900 K it is still rising at one of those limits."]}, "run_times": {"this_property": ["r²SCAN+SOC single point with band energies, 3 runs (15 atoms, 4×4×4 k-mesh): from 7 s (bands at 15 k-points) to 12 s (bands at 60 k-points) on 16 vCPUs (AMD EPYC), summing to 29 s.", "BoltzTraP2, band interpolation and Boltzmann transport (15 atoms, 11 bands, 110 irreducible k-points): 7 s on 4 vCPUs (Intel Xeon).", "BoltzTraP2, band interpolation and search for valleys (15 atoms, 11 bands, 110 irreducible k-points): 3 s on 4 vCPUs (Intel Xeon).", "Together these used 8.4 vCPU-minutes."]}}